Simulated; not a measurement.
{"formula": "La5O4F7", "space_group": "C2", "property": "spin–orbit splittings at the band edges", "method": {"name": "r²SCAN with spin–orbit coupling", "program": "dft", "known_error": "In our tests on 11 semiconductors with no atom heavier than tellurium, r²SCAN's split-off energies were typically 5% under the measured ones (in Carrier and Wei, arXiv:cond-mat/0403409), while its gaps are usually too narrow, and its spin splittings have had only one test against measurement (Sakano et al., arXiv:1205.3005)."}, "notes": ["The bands, and so the gap, were made self-consistent with spin–orbit coupling, with no atom moved.", "Coordinates of k are in the reciprocal axes of the conventional cell.", "The remaining notes are on the crystal's structure and ground state.", "The gap in r²SCAN is typically 20 to 30% too narrow, by our tests."], "structure": {"cell": {"a": 29.314, "b": 5.771, "c": 5.823, "beta": 90.34}, "sites": [["La", "4c", 0.0492, 0, 0.2178], ["La", "4c", 0.0492, 0.4954, 0.7854], ["La", "4c", 0.1465, 0.9961, 0.7765], ["La", "4c", 0.1475, 0.5225, 0.2218], ["La", "4c", 0.2494, 0.4637, 0.7749], ["O", "2a", 0, 0.2442, 0], ["O", "2a", 0, 0.7443, 0], ["O", "4c", 0.099, 0.7558, -0.0001], ["O", "4c", 0.1011, 0.2565, 0.0061], ["O", "4c", 0.2002, 0.7344, 0.9667], ["F", "2b", 0, 0.2538, 0.5], ["F", "2b", 0, 0.7538, 0.5], ["F", "4c", 0.0932, 0.2311, 0.5055], ["F", "4c", 0.0954, 0.7327, 0.5041], ["F", "4c", 0.1759, 0.3774, 0.5998], ["F", "4c", 0.1748, 0.9034, 0.3953], ["F", "4c", 0.1988, 0.2353, 0.0352], ["F", "4c", 0.2491, 0.5602, 0.3669]], "relaxed_in": "r²SCAN", "starting_structure": "a guess, made by putting other elements into another crystal's structure, and relaxing or resizing it with learned potentials"}, "values": {"r²SCAN_gap_without_the_coupling_eV": 5.1, "r²SCAN_gap_with_the_coupling_eV": 5.1, "valence_top_at": "zone-boundary point k = (1, 0, −0.5)", "conduction_bottom_at": "zone-boundary point k = (0, 0, 0.5)", "valence_spin_splitting_meV": 0, "valence_spin_splitting_coefficient_α_eV_Å": "under 0.05", "conduction_spin_splitting_meV": 0, "conduction_spin_splitting_coefficient_α_eV_Å": "under 0.05"}, "ground_state": {"method": "r²SCAN", "program": "dft", "energy_above_hull_meV_per_atom": 15, "magnetic_order": "none"}, "notes_on_the_results": {"notes": ["Without the coupling, neither edge is a threefold level that lies clear of the other bands, so no split-off energy is given.", "Spins at the valence edge: the band's two branches lie within 1 meV of each other. Near the zone-boundary point k = (1, 0, −0.5) they have no splitting that is linear in k, or one with a coefficient under 0.05 eV Å. The fit gives about 0.019, which is too small to be resolved here.", "Spins at the conduction edge: the band's two branches lie within 1 meV of each other. Near the zone-boundary point k = (0, 0, 0.5) they have no splitting that is linear in k, or one with a coefficient under 0.05 eV Å. The fit gives about 0.008, which is too small to be resolved here."]}, "run_times": {"this_property": ["r²SCAN+SOC single point with band energies (32 atoms, 25 k-points, with a search for the band edges over many further k-points): 3.2 min on 16 vCPUs (AMD EPYC)."]}}